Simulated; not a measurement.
{"formula": "C14H12CoN2O10", "space_group": "P-1", "property": "magnetic ground state among collinear orders", "method": {"name": "r²SCAN+rVV10", "program": "dft", "known_error": "On insulators without a U in our tests, it told rightly whether a magnet has a net moment or is an antiferromagnet in 124 of 135, missed measured ordered moments by 0.4 μB on average, and gave an order to 9 of 22 that really have none. Its competing phases and elements may have used any of our builds. Put on one zero, their energies agreed within 0.13 meV per atom in nine of ten, but about one magnetic run in fifty ended in another state."}, "notes": ["The moments are spins alone, and a site's is that within a sphere whose radius is about 0.4 of its atom's shortest bond.", "A label such as O3 counts that element's sites, in the structure's order.", "Without a U, the gap in r²SCAN+rVV10 of a compound with moments on an open d shell can be several times too narrow."], "caution": "Some of these results are doubtful; see the notes after them.", "values": {"magnetic_order": "ferromagnetic", "kind_of_order_is_decided_in_this_method": false, "net_moment_μB_per_formula_unit": 3.0, "magnetisation_T": 0.099, "site_moments_μB": {"N": 0.03, "Co": 2.6, "O3": 0.04}, "list_of_orders": [{"order": "spins opposed in all of the Co–Co pairs at 4.93 Å, none at 6.49 Å and none at 12.09 Å", "energy_meV_per_magnetic_atom": -0.3}, {"order": "spins opposed in all of the Co–Co pairs at 4.93 Å, none at 6.49 Å and all at 12.09 Å", "energy_meV_per_magnetic_atom": -0.3}, {"order": "spins opposed in all of the Co–Co pairs at 4.93 Å, all at 6.49 Å and none at 12.09 Å", "energy_meV_per_magnetic_atom": -0.3}, {"order": "spins opposed in all of the Co–Co pairs at 4.93 Å, all at 6.49 Å and all at 12.09 Å", "energy_meV_per_magnetic_atom": -0.3}, {"order": "parallel spins", "energy_meV_per_magnetic_atom": 0}]}, "structure": {"cell": {"a": 4.929, "b": 6.549, "c": 12.089, "alpha": 93.9, "beta": 96.83, "gamma": 112.8}, "sites": [["N", "2i", 0.2278, 0.1294, 0.1641], ["H", "2i", 0.0672, 0.1138, 0.5859], ["H", "2i", 0.2868, 0.3441, 0.8984], ["H", "2i", 0.28, 0.5733, 0.3358], ["H", "2i", 0.3602, 0.5484, 0.5456], ["H", "2i", 0.4342, 0.9129, 0.1937], ["H", "2i", 0.5408, 0.2781, 0.9691], ["Co", "1a", 0, 0, 0], ["C", "2i", 0.0354, 0.6306, 0.8686], ["C", "2i", 0.1835, 0.3082, 0.2048], ["C", "2i", 0.2546, 0.9076, 0.5931], ["C", "2i", 0.3233, 0.4293, 0.309], ["C", "2i", 0.4039, 0.0582, 0.2285], ["C", "2i", 0.4504, 0.8308, 0.6651], ["C", "2i", 0.4859, 0.6395, 0.6258], ["O", "2i", 0.0993, 0.477, 0.831], ["O", "2i", 0.1476, 0.8178, 0.4956], ["O", "2i", 0.1436, 0.7488, 0.9641], ["O", "2i", 0.2062, 0.0733, 0.6402], ["O", "2i", 0.34, 0.223, 0.9252]], "relaxed_in": "r²SCAN+rVV10", "starting_structure": "a measured one from the Crystallography Open Database"}, "ground_state": {"method": "r²SCAN+rVV10", "program": "dft", "energy_above_hull_meV_per_atom": 160}, "notes_on_the_results": {"notes": ["By their coarse meshes of k-points, the list's energies can be several meV off.", "The lowest orders that were compared lie within 1 meV per magnetic atom of each other, so in this method the crystal would order only below about 10 K, if at all, unless other pairs of spins couple more strongly.", "Its volume ends 7% smaller than in the measured structure from which it began. The calculation leaves out thermal and zero-point expansion.", "The magnetic order is undecided, since the lowest states are too close to rank with confidence. One of them has opposed spins and no net moment, and the values are for another.", "No state is clearly lower than this one, of those found from nine collinear starts. The list's distances and energies, per Co, are from rougher runs with fewer k-points, on the structure relaxed from parallel spins. With the full k-points, and relaxed only where that promised a gain, the best other state lies 0.3 meV per Co lower. That is so slight that parallel spins are shown by convention. The list leaves out further states, from 0.0 up.", "Other spin states of Co were relaxed from the one that is given, of a net 3 μB per Co, with any net moment held. They kept its symmetry, so another distortion could lower them. The state of 1 μB lies 137 meV per Co higher. Holding a net 5 μB per Co in place of 3 costs 2.2 eV with no atom moved, so that wasn't relaxed."]}}